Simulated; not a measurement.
{"formula": "Sb2Se3", "space_group": "P2_1/m", "property": "surface energy and band edges", "of": {"face": "(1 0 0)", "termination": "Se, with SbSe at 1.12 Å beneath it as cut"}, "method": {"name": "r²SCAN+rVV10 on a slab, with HSE06 for the band edges that are marked so", "program": "dft", "known_error": "In our tests on ten faces, ionisation energies were on average 0.4 eV off in HSE06 and 0.8 in r²SCAN, and up to 1.1 and 1.7 too low (MgO), and seven faces' affinities 0.3 and 0.4 eV off on average, and up to 0.9 and 1.2; the surface energy is untested."}, "notes": ["Layers, chains or molecules can stay where the learned potential left them, with forces under the limit, so the outer atoms' moves are unsure.", "The cut breaks 4.4 Sb–Se (2.62 Å) bonds per nm², for the two new faces together.", "The slab is bare and stoichiometric. A learned potential (PET-OMat) chose its cut and starting positions, from which r²SCAN+rVV10 relaxed it, with its middle held. A reconstruction may have been missed.", "The values leave out spin–orbit coupling."], "caution": "Some of these results are doubtful; see the notes after them.", "structure": {"cell": {"a": 6.317, "b": 3.997, "c": 11.278, "beta": 97.17}, "sites": [["Sb", "2e", 0.18, 0.25, 0.1252], ["Sb", "2e", 0.2367, 0.25, 0.4706], ["Se", "2e", 0.5888, 0.25, 0.3703], ["Se", "2e", 0.7721, 0.25, 0.0504], ["Se", "2e", 0.9334, 0.25, 0.7043]], "relaxed_in": "r²SCAN+rVV10", "starting_structure": "a calculated one from the Open Quantum Materials Database", "slab": {"atoms": 30, "thickness_A": 18.8, "surface_cell": {"a": 4.0, "b": 11.28, "gamma": 90.0}}}, "values": {"surface_energy_J_per_m2": 0.33, "ionisation_energy_eV": 4.92, "electron_affinity_eV": 4.6, "ionisation_energy_hse06_eV": 5.03, "electron_affinity_hse06_eV": 4.53, "gap_at_face_eV": 0.32, "tensile_surface_stress_averaged_over_directions_N_per_m": 0.3, "outer_atoms_move_out_from_slab_middle_A": {"Se": 0.49}}, "measured": ["Measured on Sb2Se3 (Pnma): electron affinity 4.15 eV.", "Measured on Sb2Se3 (orthorhombic, Pbnm setting, Pnma): ionisation energy 5.13 eV ((100) face, XPS valence band edge and secondary electron cut-off)."], "ground_state": {"method": "r²SCAN+rVV10", "program": "dft", "energy_above_hull_meV_per_atom": 43, "magnetic_order": "none"}, "notes_on_the_results": {"notes": ["Relaxing moves Sb atoms by up to 1.4 Å, so the values are of a face that has rearranged, and may no longer end as it was cut.", "The surface stress isn't converged with thickness: a thinner slab gives 0.6 N/m.", "The remaining notes are on the crystal's structure and ground state.", "The crystal's relaxation moved far from the starting structure.", "The crystal lies 43 meV per atom above another structure of this formula, a measured one (COD 1537807) in space group Pnma, whose strongest bonds, judged by their lengths, form chains.", "In r²SCAN+rVV10, a gap as narrow as this crystal's is often half the real one, or less."]}, "run_times": {"this_property": ["The learned potential PET-OMat, first guess at the structure, which DFT may not use (10 atoms): 8 s on 4 vCPUs (Intel Xeon).", "The learned potential PET-OMat, screening and relaxations of candidate slabs, 3 runs (at most 128 atoms): from 52 s (1 face) to 3.6 min (14 faces) on 16 vCPUs (AMD EPYC), summing to 5.5 min.", "r²SCAN+rVV10 relaxation in a fixed cell, 8 runs (cell with vacuum): from 34 s (20 atoms, 12 k-points, 11 steps) to 3.7 min (60 atoms, 12 k-points, 9 steps) on 16 vCPUs (AMD EPYC), summing to 13 min.", "r²SCAN+rVV10 single point, 15 runs: from 9 s (10 atoms, 144 k-points) to 3.4 min (60 atoms, 63 k-points, cell with vacuum) on 16 vCPUs (AMD EPYC), summing to 15 min.", "r²SCAN+rVV10 single point (20 atoms, 10 k-points, cell with vacuum): 37 s on 4 vCPUs (AMD EPYC).", "r²SCAN+rVV10 single point with band energies, 3 runs (cell with vacuum): from 44 s (30 atoms, 24 k-points, bands at 21 k-points) to 2.5 min (60 atoms, 20 k-points, bands at 16 k-points) on 16 vCPUs (AMD EPYC), summing to 4.2 min.", "r²SCAN+rVV10 single point with band energies, 2 runs (10 atoms, bands at 1 k-point): 16 s (70 k-points) and 18 s (72 k-points) on 4 vCPUs (AMD EPYC).", "HSE06 single point with band energies (10 atoms, 70 k-points, bands at 6 k-points): 49 s on 16 vCPUs (AMD EPYC).", "HSE06 single point, 2 runs (10 k-points, cell with vacuum): 19 min (20 atoms) and 50 min (30 atoms) on 16 vCPUs (AMD EPYC).", "Together these used 29 vCPU-hours.", "These runs were for 4 cuts of its faces together."]}}